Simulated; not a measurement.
{"formula": "GeS", "space_group": "Pnma", "property": "relaxed structure and ground state", "method": {"name": "SCAN", "program": "VASP 6.6.1", "in_general": "The crystal is relaxed with density functional theory in VASP, a plane-wave PAW code, using SCAN, a meta-GGA functional, with spin. DFT starts from a learned potential's guess (PET-MAD or PET-OMat) where that lies near the starting structure, and from the starting structure too where the guess goes far. A few collinear magnetic orders are tried wherever a moment survives, and the relaxation keeps the starting symmetry unless such an order lowers it. All this is at 0 K, for perfectly ordered crystals, without zero-point energy, spin–orbit coupling, a Hubbard U or long-range dispersion forces. VASP gives the energies, forces and stresses, and our own optimiser moves the atoms and the cell, with the stress corrected for the finite cutoff."}, "values": {"volume_Å3_per_atom": 21.7, "density_g_per_cm3": 4.01, "formation_energy_eV_per_atom": -0.263, "band_gap_eV": 1.32, "least_direct_gap_eV": 1.32, "magnetic_order": "none"}, "structure": {"cell": {"a": 10.701, "b": 3.61, "c": 4.493}, "sites": [["Ge", "4c", 0.1259, 0.25, 0.1337], ["S", "4c", 0.3463, 0.25, 0.989]], "relaxed_in": "SCAN", "starting_structure": "a measured one from the Crystallography Open Database", "before_relaxation": {"space_group": "Pnma", "cell": {"a": 10.47, "b": 3.641, "c": 4.297}, "sites": [["Ge", "4c", 0.122, 0.25, 0.127], ["S", "4c", 0.3491, 0.25, 0.9989]]}}, "measured": ["Measured at an unlisted temperature: a = 10.470 Å, b = 3.641 Å and c = 4.297 Å (Bissert and Hesse, Acta Crystallographica B 34, 1322, 1978; COD 2107064). The relaxed volume is 6.0% larger. In the measured cell, the relaxed fractional coordinates put every atom within 0.06 Å of its measured place."], "notes_on_the_results": {"notes": ["Relaxed GeS: space group Pnma, 8 atoms in the primitive cell, 21.70 Å³ per atom, 4.01 g/cm³", "Neighbours: Ge has 3 S (2 at 2.43 and 1 at 2.45 Å) [GeS₃ trigonal pyramid]. S has 3 Ge (2 at 2.43 and 1 at 2.45 Å). The shortest Ge–Ge distance is 3.46 Å.", "The strongest bonds, judged by their lengths, form layers, and the shortest contact between those is Ge–S at 3.44 Å.", "Formation energy: −0.263 eV per atom, from Ge (space group Fd-3m) and orthorhombic S₈ (space group Fddd).", "Magnetism: no moments survive from a start with parallel spins.", "Band gap (SCAN): 1.32 eV, direct, at Γ."]}, "run_times": {"this_calculation": ["VASP, SCAN single point (8 atoms, 24 k-points, spin-polarised, light settings): 3.0 min on 4 vCPUs (AMD EPYC).", "The learned potential PET-OMat, finite-difference Hessian to precondition DFT's relaxation, 2 runs (8 atoms): 8 to 9 s each on 4 vCPUs (AMD EPYC).", "VASP, SCAN relaxation, 2 runs (8 atoms): 7.1 min (24 k-points, 8 steps) and 12 min (120 k-points, 6 steps) on 16 vCPUs.", "VASP, SCAN single point with band energies (8 atoms, 60 k-points, bands at 144 k-points): 9.1 min on 16 vCPUs (AMD EPYC).", "Together these used 7.7 vCPU-hours."]}}